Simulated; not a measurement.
{"formula": "MgMnTe2", "space_group": "R3m", "property": "electric field gradients and quadrupole couplings", "method": {"name": "r²SCAN+rVV10", "program": "dft", "known_error": "In our tests on 74 crystals, none a known magnet or with a U, 83 quadrupole couplings lay typically 10% from the measured ones, but small ones can be far off, and in four salts with nearly degenerate d orbitals Fe's Mössbauer splittings were mostly 1.6 to 3 times too large."}, "notes": ["The gradients are for atoms at rest. Vzz is the tensor's principal value of largest size. A coupling is the size of eQVzz/h, for the isotope's tabulated quadrupole moment Q (Stone, IAEA, INDC(NDS)-0833, 2021). A site's number counts its element's sites in the structure's order.", "Spin–orbit coupling is left out, which can move the gradients at and beside Te. In our tests it moved some heavy elements' by next to nothing, and Bi's in Bi₂Se₃ by over half.", "The gradients are those of the magnetic state, whose order, uneven filling of the orbitals or slight distortion can give a site a gradient or an asymmetry that the structure's symmetry forbids. Where it makes a site's atoms differ, the largest is given. An NQR line leaves out the hyperfine field of that order, which would split it.", "The remaining notes are on the crystal's structure and ground state.", "A non-collinear magnetic order, of which none was calculated, may be lower.", "Without a U, the gap in r²SCAN+rVV10 of a compound with moments on an open d shell can be several times too narrow.", "With spin–orbit coupling a gap in r²SCAN+rVV10 is usually too narrow, so it needn't be nearer the real one than the gap without.", "r²SCAN+rVV10 can choose the wrong magnetic order, or give one to a crystal that really has none."], "caution": "The crystal's structure or ground state is in some doubt; see the notes after the results.", "structure": {"cell": {"a": 4.499, "c": 22.043}, "sites": [["Mg", "3a", 0, 0, 0], ["Mn", "3a", 0, 0, 0.4995], ["Te", "3a", 0, 0, 0.1267], ["Te", "3a", 0, 0, 0.6231]], "relaxed_in": "r²SCAN+rVV10", "starting_structure": "a calculated one from the Alexandria database"}, "values": {"sites": {"Mg": {"Vzz_1e21_V_per_m2": 0.069, "asymmetry": 0.47, "isotope": "25Mg", "quadrupole_coupling_size_MHz": 0.33, "highest_NQR_line_MHz": 0.095}, "Mn": {"Vzz_1e21_V_per_m2": -0.199, "asymmetry": 0.1, "Vzz_axis": "at 36° to its shortest bond (to Te)", "isotope": "55Mn", "quadrupole_coupling_size_MHz": 1.59, "highest_NQR_line_MHz": 0.476}, "Te1": {"Vzz_1e21_V_per_m2": -2.58, "asymmetry": 0.16}, "Te2": {"Vzz_1e21_V_per_m2": 2.86, "asymmetry": 0.24}}}, "ground_state": {"method": "r²SCAN+rVV10", "program": "dft", "energy_above_hull_meV_per_atom": 23, "magnetic_order": "antiferromagnetic"}, "notes_on_the_results": {"notes": ["By Löwdin's projections, Mn's d orbitals hold 5.35 electrons, and dxy + dx²−y² − (dxz + dyz)/2 − dz² is −0.01, with z along the axis of Vzz. These counts move charge from anions to cations, so they compare only between sites with like neighbours, and to about 0.03 electron. A positive imbalance makes Vzz more positive, but uneven p orbitals, which aren't counted, often outweigh it.", "The remaining notes are on the crystal's structure and ground state.", "In its magnetic order, a distortion strains the crystal by up to 0.4%, which is averaged out in the structure that is given."]}, "run_times": {"this_property": ["r²SCAN+rVV10 single point with electric field gradients (8 atoms, 160 k-points, spin-polarised): 26 s on 16 vCPUs (AMD EPYC).", "r²SCAN+rVV10 single point (8 atoms, 160 k-points, spin-polarised): 16 s on 16 vCPUs (AMD EPYC).", "Together these used 11 vCPU-minutes."]}}